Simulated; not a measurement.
{"formula": "Bi2Te3", "space_group": "R-3m", "property": "the electronic and static permittivities, Born charges and optical vibrations at Γ", "method": {"name": "the dielectric response, starting from the crystal as relaxed in PBE", "program": "our DFT code", "run_in": "PBE", "as_run": ["Our DFT code calculated the response to a field and the vibrations at Γ by perturbation theory in PBE, for the relaxed crystal."], "by_quantity": ["birefringence: PBE, of the electrons alone, at long wavelengths; in size", "refractive index: PBE, of the electrons alone, at long wavelengths"], "in_general": "Perturbation theory gives the electronic permittivity and, except in most magnets, the Born charges. Where it can't take the ground state's functional, another stands in. Harmonic vibrations give the ions' part. Against measurements, r²SCAN's electronic permittivity was typically 5% off (HSE06's 2%), at worst 31% high or 66% low, and the top frequency 3%. Across 120 crystals, r²SCAN's static permittivity was typically 4% off below 20, and 21% above. Our DFT code gives the electrons' response and force constants. A repeat uses VASP. Our own scripts take slopes where runs give only forces or Berry phases, impose symmetry and sum rules, find the modes, and apply Gonze and Lee's formulas."}, "notes": ["Our DFT code calculated the response to a field and the vibrations at Γ by perturbation theory in PBE, for the relaxed crystal."], "caution": "Some of these results are doubtful; see the notes after them.", "values": {"electronic_permittivity": 24.16, "static_permittivity": 69.9, "refractive_index": 4.915, "birefringence": 1.308, "lowest_optical_vibration_at_Γ_in_cm⁻¹": 35, "highest_vibration_at_Γ_without_the_longitudinal_shift_in_cm⁻¹": 137, "highest_vibration_at_Γ_with_the_longitudinal_shift_in_cm⁻¹": 137}, "structure": {"cell": {"a": 4.444, "c": 32.369}, "sites": [["Bi", "6c", 0, 0, 0.3969], ["Te", "3a", 0, 0, 0], ["Te", "6c", 0, 0, 0.2167]], "relaxed_in": "PBE", "starting_structure": "a measured one from the Crystallography Open Database"}, "notes_on_the_results": {"notes": ["Electronic permittivity ε∞, with the ions held: 28.22 in the plane of a and b and 16.03 along c, with a mean of 24.16. Well below the gap and above the vibrations, the mean gives a refractive index of 4.915, and the birefringence is 1.308, with the lower index for a field along c. In PBE, whose gaps are usually too narrow, the least direct gap is only 0.58 eV, and spin–orbit coupling is left out, so the index and the figures that follow from it may be far off.", "Born charges in e, as means over directions: Bi +5.52 (principal values +2.39, +7.09 and +7.09), Te1 −4.85 (principal values −5.58, −5.58 and −3.39), Te2 −3.10 (principal values −4.30, −4.30 and −0.70).", "Static permittivity, with the ions free and the cell held: 95.3 in the plane of a and b and 19.2 along c, with a mean of 69.9. Of the 45.8 that the ions add to the mean, 43.6 comes from the vibration at 62 cm⁻¹ (kinetic energy 57% Te and 43% Bi). The polar vibrations' mean frequency, weighted by what each adds and taken over inverse squares, is 63 cm⁻¹.", "Optical vibrations at Γ, without the longitudinal shift, in cm⁻¹: 35 (×2), 54, 62* (×2), 97* (×2), 103 (×2), 104*, 129*, 137. Those marked * are infrared-active. The lowest one's kinetic energy is 69% Bi and 31% Te, and the highest one's 52% Te and 48% Bi. With the field that a long polar wave brings, the polar vibrations reach 135 cm⁻¹ at most, so the highest frequency is still the 137 of one that isn't polar."], "on_the_method": {"caveats": ["In PBE, whose gaps are usually too narrow, the least direct gap is only 0.58 eV, and spin–orbit coupling is left out, so the index and the figures that follow from it may be far off."]}}, "run_times": {"this_calculation": ["Our DFT code, PBE DFPT Γ-point phonons, permittivity and Born charges with their ground state (5 atoms, 338 k-points, 9,408-point k-mesh for the field's response in a reduced basis): 24 min on 32 vCPUs (Intel Xeon)."]}}